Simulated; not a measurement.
{"formula": "GeO2", "space_group": "Pbcn", "property": "relaxed structure and formation energy", "method": {"name": "r²SCAN", "program": "dft", "known_error": "On oxides and halides in our tests, it missed measured formation enthalpies by 0.07 eV per atom and volumes by 1% on average. Its competing phases and elements may have used one too. Put on one zero, their energies agreed within 0.13 meV per atom in nine of ten, but about one magnetic run in fifty ended in another state."}, "notes": ["A learned potential took the relaxation's first steps, and DFT finished it. No distortion of lower symmetry was looked for, except any that an order of spins or orbitals brings, so the crystal may be unstable against one.", "The hull is built from a list of measured and predicted phases of these elements, in the same method. Most of those were relaxed by a learned potential and then loosely by DFT, which in a few left the potential's cell as it was.", "The formation energy is relative to diamond Ge and O₂ molecules.", "The gap in r²SCAN is typically 20 to 30% too narrow, by our tests."], "values": {"formation_energy_eV_per_atom": -1.782, "energy_above_hull_meV_per_atom": 36, "cohesive_energy_eV_per_atom": 4.97, "band_gap_eV": 2.81, "gap_is_direct": true, "least_direct_gap_eV": 2.81, "density_g_per_cm3": 6.35, "volume_Å3_per_atom": 9.13, "magnetic_order": "none", "dimensions_of_bonding": 3, "is_polar": false, "nearest_neighbours_Å": {"Ge–O": 1.87}, "neighbours": {"Ge": "6 O (2 at 1.87, 2 at 1.88 and 2 at 1.94 Å) [GeO₆ octahedron, angles 80 to 98°]", "O": "3 Ge (1 at 1.87, 1 at 1.88 and 1 at 1.94 Å)"}, "shortest_distances_of_other_pairs_Å": {"Ge–Ge": 2.92}, "lowest_mixture_of_other_formulas": [{"formula": "Ge7O16", "space_group": "P-43m", "share_of_atoms": 0.697, "formation_energy_eV_per_atom": -1.255, "structure_is_from": "the Materials Project"}, {"formula": "Ge2O3", "space_group": "R-3", "share_of_atoms": 0.303, "formation_energy_eV_per_atom": -1.557, "structure_is_from": "OQMD"}], "energy_above_that_mixture_meV_per_atom": -435}, "measured": ["Measured on GeO2 (rutile, P42/mnm): band gap 4.6 eV.", "Measured on GeO2 (rutile, P42/mnm): band gap 4.68 eV.", "Measured on GeO2 (rutile, P42/mnm): band gap 4.68 eV (10 K, optical absorption).", "Measured on GeO2 (tetragonal, P42/mnm): cohesive energy 4.9919 eV per atom (0 K).", "Measured on GeO2 (phase not stated): cohesive energy 5.01 eV per atom (heats of formation).", "Measured on GeO2 (amorphous): density 3.64 g/cm³.", "Measured on GeO2 (phase not stated): density 4.28 g/cm³.", "Measured on GeO2 (phase not stated): density 4.25 g/cm³.", "Measured on GeO2 (quartz form, P3121): formation enthalpy -540.1 kJ/mol, or -1.8658 eV/atom (298 K).", "Measured on GeO2 (quartz type, P3121): formation enthalpy -131.7 kcal/mol.", "Measured on GeO2 (phase not stated): formation enthalpy -128.6 kcal/mol, or -1.859 eV/atom (298 K).", "Measured on GeO2 (amorphous): optical gap 5.6 eV (absorption edge, fused glass).", "Measured on GeO2 (P42/mnm): volume 9.20 Å³/atom (diffraction).", "Measured on GeO2 (P42/mnm): volume 9.23 Å³/atom (diffraction).", "Measured on GeO2 (P42/mnm): volume 9.26 Å³/atom (diffraction)."], "structure": {"cell": {"a": 4.31, "b": 5.326, "c": 4.771}, "sites": [["Ge", "4c", 0, 0.1578, 0.25], ["O", "8d", 0.2319, 0.1133, 0.5794]], "relaxed_in": "r²SCAN", "before_relaxation": {"source": "a calculated one from the Materials Project", "space_group": "Pbcn", "cell": {"a": 4.312, "b": 5.33, "c": 4.777}, "sites": [["Ge", "4c", 0, 0.1581, 0.25], ["O", "8d", 0.2321, 0.113, 0.5792]]}}, "notes_on_the_results": {"notes": ["Through its 6 O, Ge shares edges with 2 Ge, and corners with 8 Ge (Ge–O–Ge 128 to 129°).", "The crystal lies 36 meV per atom above another structure of this formula, one from the Materials Project in space group P4_2/mnm. That structure has a formation energy of −1.818 eV per atom and 9.3 Å³ per atom, and is listed with 6 atoms in its primitive cell. On its own mesh of k-points, that structure's gap is 2.5 eV in r²SCAN.", "No moments survive from a start with parallel spins.", "The band gap is direct, at Γ."]}, "run_times": {"relaxation_and_ground_state": ["r²SCAN single point, 2 runs (12 atoms): 5 s (96 k-points, spin-polarised) and 10 s (360 k-points) on 4 vCPUs (AMD EPYC).", "r²SCAN relaxation (12 atoms, 96 k-points, 5 steps): 7 s on 4 vCPUs (AMD EPYC).", "r²SCAN single point with band energies, 2 runs (12 atoms, 96 k-points): 4 s (bands at 4 k-points) and 12 s (bands at 126 k-points) on 4 vCPUs (AMD EPYC).", "Together these used 2.5 vCPU-minutes."]}}